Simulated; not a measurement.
{"formula": "TaMoAu", "space_group": "P2_1/m", "property": "Mössbauer parameters", "of": {"nucleus": "197Au"}, "method": {"name": "r²SCAN", "program": "dft", "known_error": "Those of linear gold(I) were 11 to 38% too small, and those of square-planar gold(III) up to 1.9 mm/s off, most of all where the measured one is near zero."}, "notes": ["Spin–orbit coupling is left out, which can move the gradients at and beside Ta and Au. In our tests it moved some heavy elements' by next to nothing, and Bi's in Bi₂Se₃ by over half.", "The line was fitted to shifts from −1.47 to +2.45 mm/s, so one outside that range may be further off."], "structure": {"cell": {"a": 3.308, "b": 3.311, "c": 9.253, "beta": 90.96}, "sites": [["Ta", "2e", 0.2378, 0.25, 0.2486], ["Mo", "2e", 0.2403, 0.25, 0.9175], ["Au", "2e", 0.2541, 0.25, 0.5867]], "relaxed_in": "r²SCAN", "starting_structure": "a calculated one from the Alexandria database"}, "values": {"sites": {"Au": {"isomer_shift_mm_per_s": null, "quadrupole_splitting_mm_per_s": -1.02, "Vzz_1e21_V_per_m2": -9.58, "asymmetry": 0.0, "Vzz_axis": "along c (towards a neighbouring Mo)"}}}, "ground_state": {"method": "r²SCAN", "program": "dft", "energy_above_hull_meV_per_atom": 66, "magnetic_order": "none"}, "notes_on_the_results": {"notes": ["The parameters are for atoms at rest. Velocities are for the γ ray of 77.3 keV. The splitting has the sign of eQVzz, for the ground level's tabulated quadrupole moment Q of +547 mb (Stone, IAEA, INDC(NDS)-0833, 2021).", "At Au the isomer shift comes out as +3.86 mm/s.", "By Löwdin's projections in the DFT code, Au's d orbitals hold 9.53 electrons, and dxy + dx²−y² − (dxz + dyz)/2 − dz² is +0.04, with z along the axis of Vzz. These counts move charge from anions to cations, so they compare only between sites with like neighbours, and to about 0.03 electron. A positive imbalance makes Vzz more positive, but uneven p orbitals, which aren't counted, often outweigh it.", "The isomer shift is against a source in Pt, from the density at the nucleus by a straight line that is fitted to the measured shifts of 12 sites. It misses those by nearly a fifth of their range, so the shift isn't given as a value."]}, "run_times": {"this_property": ["r²SCAN single point with electric field gradients (6 atoms, 3,888 k-points): 90 s on 16 vCPUs (Intel Xeon).", "r²SCAN single point with electric field gradients on a coarser k-mesh as a check (6 atoms, 1,820 k-points): 2.6 min on 4 vCPUs (Intel Xeon).", "r²SCAN single point (6 atoms, 864 k-points): 49 s on 4 vCPUs (Intel Xeon).", "Together these used 38 vCPU-minutes."]}}